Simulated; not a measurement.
{"material": "Sb(0001) on PdSi(011) (MnP structure)", "family": "metal films on silicides and a germanide", "design": {"metal": "Sb(0001)", "substrate": "PdSi(011)"}, "interface": "Sb(0001) on PdSi(011) (MnP structure)", "metal_structure": "α-arsenic", "model": "A clean film on a clean face, at 0 K. It is strained to a common cell with at least six of its atoms to a layer, and never to a smaller one or a multiple of that, even where the two lattices match, so it usually meets the face at many different sites. The work of adhesion is the work to part them, or twice the metal's surface energy if that is less. The contact angle follows from it by the Young–Dupré equation.", "method": "r²SCAN+rVV10 with PAW at 450 eV, in the DFT code. The learned potential PET-MAD searched for the face's reconstruction and the film's placing, and DFT relaxed the lowest that it found, with the ceramic's lower half held and the film's outer layers rigid. There is no dipole correction. The metal's surface energy is for the film's own strain, by r²SCAN+rVV10, with its own PAW datasets and a smooth cutoff centred on 300 eV. The crystal was strained in the plane as the film is, and its planes' spacing was relaxed. A slab of eight such planes, with one cell in the plane and so no room to reconstruct, was relaxed along its normal, and counted from that crystal. Left free, its planes had moved sideways by under 0.5 Å. With no strain that method gives 0.29 J/m², against 0.30 at 450 eV in the DFT code. Each material's crystal, the ceramic's surface energy and an insulator's band edges were calculated once beforehand, and aren't among this design's timed runs. The crystals and edges are from the DFT code, and a surface energy whose method isn't given above is from the DFT code.", "check_against_measurements": {"summary": "No measurement of wetting was found for these crystals, so the values are unchecked. On insulating oxides and halides, the same method's changes were 0.73 J/m² off, against 0.84 for predicting none.", "properties": {}}, "caution": "Some of these results are doubtful; see the notes after them.", "work_of_adhesion_J_per_m2": 0.43, "work_to_part_J_per_m2": 0.95, "work_to_part_before_sides_relax_J_per_m2": 1.2, "work_to_part_by_PET_MAD_J_per_m2": 0.56, "given_back_as_sides_relax_J_per_m2": {"film": 0.2, "ceramic": 0.05}, "contact_angle_degrees": 0, "metal_surface_energy_J_per_m2": 0.21, "ceramic_surface_energy_mean_of_both_faces_J_per_m2": 1.44, "first_layer_above_highest_ceramic_atom_angstrom": 2.15, "first_layer_to_nearest_ceramic_atom": {"Sb–Si": {"least_angstrom": 2.63, "mean_angstrom": 2.8, "film_atoms": 8, "film_atoms_near_the_least": 6, "near_means_within_angstrom": 0.35}, "Sb–Pd": {"least_angstrom": 2.86, "mean_angstrom": 3.37, "film_atoms": 8, "film_atoms_near_the_least": 4, "near_means_within_angstrom": 0.35}}, "in_the_top_angstrom_of_a_cell_of_the_bare_face": "2 Si and 2 Pd", "area_angstrom2": 117.5, "film_principal_strains": [-0.0335, -0.0631], "angle_as_laid_between_film_shortest_in_plane_bond_and_face_shortest_repeat_degrees": 0.0, "k_mesh": [4, 2, 1], "crystals": ["PdSi is indexed in Pnma, with a = 5.577 Å, b = 3.423 Å, c = 6.132 Å, as DFT relaxed it. It started from the Crystallography Open Database's entry 1527349, which PET-MAD relaxed first.", "Sb is indexed in R-3m, with a = 4.328 Å, c = 11.344 Å, as DFT relaxed it. It started from the Crystallography Open Database's entry 9009655, which PET-MAD relaxed first."], "structure_relaxed_by_PET_MAD": {"cell_angstrom": [[0.0, 7.023, 0.0], [-16.73, 0.0, 0.0], [0.0, 0.0, 30.534]], "elements": ["Si", "Si", "Si", "Si", "Si", "Si", "Pd", "Pd", "Pd", "Pd", "Pd", "Pd", "Pd", "Pd", "Pd", "Pd", "Pd", "Pd", "Si", "Si", "Si", "Si", "Si", "Si", "Si", "Si", "Si", "Si", "Si", "Si", "Pd", "Pd", "Pd", "Pd", "Pd", "Pd", "Pd", "Pd", "Pd", "Pd", "Pd", "Pd", "Si", "Si", "Si", "Si", "Si", "Si", "Si", "Si", "Si", "Si", "Si", "Si", "Pd", "Pd", "Pd", "Pd", "Pd", "Pd", "Pd", "Pd", "Pd", "Pd", "Pd", "Pd", "Si", "Si", "Si", "Si", "Si", "Si", "Sb", "Sb", "Sb", "Sb", "Sb", "Sb", "Sb", "Sb", "Sb", "Sb", "Sb", "Sb", "Sb", "Sb", "Sb", "Sb", "Sb", "Sb", "Sb", "Sb", "Sb", "Sb", "Sb", "Sb", "Sb", "Sb", "Sb", "Sb", "Sb", "Sb", "Sb", "Sb", "Sb", "Sb", "Sb", "Sb", "Sb", "Sb", "Sb", "Sb", "Sb", "Sb", "Sb", "Sb", "Sb", "Sb", "Sb", "Sb"], "positions_angstrom": [[-6.519, 6.199, 5.5], [-0.942, 6.199, 5.5], [-12.096, 6.199, 5.5], [-7.422, 2.688, 5.5], [-1.846, 2.688, 5.5], [-12.999, 2.688, 5.5], [-11.157, 1.294, 6.296], [-5.58, 1.294, 6.296], [-0.004, 1.294, 6.296], [-8.361, 4.805, 6.297], [-2.784, 4.805, 6.297], [-13.937, 4.805, 6.297], [-5.639, 4.104, 6.508], [-0.062, 4.104, 6.508], [-11.216, 4.104, 6.508], [-8.302, 0.593, 6.507], [-2.726, 0.593, 6.507], [-13.879, 0.593, 6.507], [-10.162, 6.2, 7.184], [-4.585, 6.2, 7.184], [-15.739, 6.2, 7.184], [-9.356, 2.689, 7.184], [-3.779, 2.689, 7.184], [-14.933, 2.689, 7.184], [-6.581, 0.63, 8.362], [-1.004, 0.63, 8.362], [-12.158, 0.63, 8.362], [-7.361, 4.141, 8.362], [-1.784, 4.141, 8.362], [-12.938, 4.141, 8.362], [-11.134, 2.733, 9.105], [-5.557, 2.733, 9.105], [-16.711, 2.733, 9.105], [-8.385, 6.244, 9.105], [-2.808, 6.244, 9.105], [-13.962, 6.244, 9.105], [-5.578, 5.613, 9.408], [-0.024, 5.62, 9.406], [-11.158, 5.62, 9.43], [-8.36, 2.107, 9.428], [-2.763, 2.107, 9.403], [-13.941, 2.1, 9.402], [-10.174, 0.689, 10.244], [-4.565, 0.692, 10.134], [-15.774, 0.685, 10.248], [-9.346, 4.2, 10.241], [-3.746, 4.194, 10.249], [-14.952, 4.202, 10.135], [-6.596, 2.227, 11.316], [-1.005, 2.215, 11.384], [-12.079, 2.211, 11.378], [-7.433, 5.725, 11.377], [-1.776, 5.729, 11.386], [-12.915, 5.741, 11.316], [-11.07, 4.331, 12.063], [-5.523, 4.317, 11.977], [-16.641, 4.312, 12.009], [-8.445, 0.82, 12.064], [-2.872, 0.8, 12.008], [-13.991, 0.806, 11.974], [-5.62, 0.096, 12.169], [-16.722, 0.125, 12.466], [-11.177, 0.131, 12.422], [-8.336, 3.64, 12.408], [-2.788, 3.635, 12.458], [-13.891, 3.607, 12.166], [-10.197, 2.273, 13.141], [-4.711, 2.196, 13.046], [-15.709, 2.272, 13.038], [-9.312, 5.78, 13.142], [-3.802, 5.781, 13.037], [-14.797, 5.709, 13.042], [-8.78, 6.242, 15.748], [-6.538, 9.981, 14.86], [-12.963, 6.466, 14.854], [-10.7, 9.755, 15.75], [-17.074, 6.473, 15.257], [-15.059, 9.893, 15.556], [-21.16, 6.38, 15.56], [-19.147, 9.982, 15.256], [-8.577, 10.888, 17.303], [-6.624, 7.824, 16.818], [-12.86, 11.335, 16.811], [-10.914, 7.366, 17.286], [-17.157, 11.167, 17.012], [-14.897, 7.41, 16.883], [-21.326, 10.918, 16.884], [-19.063, 7.656, 17.014], [-8.695, 8.606, 19.742], [-6.604, 5.095, 19.742], [-12.878, 8.606, 19.742], [-10.787, 5.095, 19.742], [-17.061, 8.606, 19.742], [-14.969, 5.095, 19.742], [-21.243, 8.606, 19.742], [-19.152, 5.095, 19.742], [-8.696, 6.265, 21.253], [-6.604, 9.777, 21.253], [-12.878, 6.265, 21.253], [-10.787, 9.777, 21.253], [-17.061, 6.265, 21.253], [-14.969, 9.777, 21.253], [-21.243, 6.265, 21.253], [-19.152, 9.777, 21.253], [-8.696, 10.947, 23.524], [-6.604, 7.436, 23.524], [-12.878, 10.947, 23.524], [-10.787, 7.436, 23.524], [-17.061, 10.947, 23.524], [-14.969, 7.436, 23.524], [-21.243, 10.947, 23.524], [-19.152, 7.436, 23.524], [-8.695, 8.606, 25.034], [-6.604, 5.095, 25.034], [-12.878, 8.606, 25.034], [-10.787, 5.095, 25.034], [-17.061, 8.606, 25.034], [-14.969, 5.095, 25.034], [-21.243, 8.606, 25.034], [-19.152, 5.095, 25.034]]}, "structure_relaxed_by_DFT": {"cell_angstrom": [[0.0, 7.023, 0.0], [-16.73, 0.0, 0.0], [0.0, 0.0, 30.534]], "elements": ["Si", "Si", "Si", "Si", "Si", "Si", "Pd", "Pd", "Pd", "Pd", "Pd", "Pd", "Pd", "Pd", "Pd", "Pd", "Pd", "Pd", "Si", "Si", "Si", "Si", "Si", "Si", "Si", "Si", "Si", "Si", "Si", "Si", "Pd", "Pd", "Pd", "Pd", "Pd", "Pd", "Pd", "Pd", "Pd", "Pd", "Pd", "Pd", "Si", "Si", "Si", "Si", "Si", "Si", "Si", "Si", "Si", "Si", "Si", "Si", "Pd", "Pd", "Pd", "Pd", "Pd", "Pd", "Pd", "Pd", "Pd", "Pd", "Pd", "Pd", "Si", "Si", "Si", "Si", "Si", "Si", "Sb", "Sb", "Sb", "Sb", "Sb", "Sb", "Sb", "Sb", "Sb", "Sb", "Sb", "Sb", "Sb", "Sb", "Sb", "Sb", "Sb", "Sb", "Sb", "Sb", "Sb", "Sb", "Sb", "Sb", "Sb", "Sb", "Sb", "Sb", "Sb", "Sb", "Sb", "Sb", "Sb", "Sb", "Sb", "Sb", "Sb", "Sb", "Sb", "Sb", "Sb", "Sb", "Sb", "Sb", "Sb", "Sb", "Sb", "Sb"], "positions_angstrom": [[-6.519, 6.199, 5.5], [-0.942, 6.199, 5.5], [-12.096, 6.199, 5.5], [-7.422, 2.688, 5.5], [-1.846, 2.688, 5.5], [-12.999, 2.688, 5.5], [-11.157, 1.294, 6.296], [-5.58, 1.294, 6.296], [-0.004, 1.294, 6.296], [-8.361, 4.805, 6.297], [-2.784, 4.805, 6.297], [-13.937, 4.805, 6.297], [-5.639, 4.104, 6.508], [-0.062, 4.104, 6.508], [-11.216, 4.104, 6.508], [-8.302, 0.593, 6.507], [-2.726, 0.593, 6.507], [-13.879, 0.593, 6.507], [-10.162, 6.2, 7.184], [-4.585, 6.2, 7.184], [-15.739, 6.2, 7.184], [-9.356, 2.689, 7.184], [-3.779, 2.689, 7.184], [-14.933, 2.689, 7.184], [-6.581, 0.63, 8.362], [-1.004, 0.63, 8.362], [-12.158, 0.63, 8.362], [-7.361, 4.141, 8.362], [-1.784, 4.141, 8.362], [-12.938, 4.141, 8.362], [-11.134, 2.733, 9.105], [-5.557, 2.733, 9.105], [-16.711, 2.733, 9.105], [-8.385, 6.244, 9.105], [-2.808, 6.244, 9.105], [-13.962, 6.244, 9.105], [-5.587, 5.609, 9.395], [-0.029, 5.615, 9.395], [-11.166, 5.618, 9.424], [-8.353, 2.106, 9.423], [-2.759, 2.104, 9.394], [-13.932, 2.097, 9.394], [-10.17, 0.685, 10.233], [-4.576, 0.689, 10.133], [-15.753, 0.678, 10.228], [-9.347, 4.196, 10.232], [-3.766, 4.19, 10.228], [-14.942, 4.2, 10.133], [-6.6, 2.214, 11.318], [-1.013, 2.202, 11.39], [-12.086, 2.197, 11.394], [-7.43, 5.709, 11.394], [-1.773, 5.714, 11.391], [-12.916, 5.726, 11.316], [-11.064, 4.317, 12.067], [-5.516, 4.315, 12.017], [-16.648, 4.29, 11.997], [-8.453, 0.805, 12.069], [-2.868, 0.78, 11.996], [-14.0, 0.804, 12.015], [-5.629, 0.093, 12.173], [-16.721, 0.119, 12.437], [-11.193, 0.112, 12.416], [-8.323, 3.624, 12.412], [-2.794, 3.631, 12.435], [-13.888, 3.604, 12.173], [-10.184, 2.256, 13.149], [-4.69, 2.179, 13.03], [-15.722, 2.27, 13.058], [-9.331, 5.765, 13.148], [-3.795, 5.781, 13.056], [-14.824, 5.691, 13.028], [-8.783, 6.241, 15.711], [-6.549, 9.982, 14.78], [-12.957, 6.471, 14.769], [-10.714, 9.751, 15.715], [-17.077, 6.488, 15.194], [-15.022, 9.925, 15.517], [-21.199, 6.41, 15.523], [-19.147, 9.998, 15.19], [-8.502, 10.828, 17.187], [-6.677, 7.889, 16.801], [-12.812, 11.411, 16.798], [-10.994, 7.311, 17.186], [-17.162, 11.188, 16.934], [-14.895, 7.415, 16.814], [-21.328, 10.921, 16.815], [-19.06, 7.679, 16.935], [-8.696, 8.607, 19.698], [-6.605, 5.095, 19.698], [-12.879, 8.607, 19.698], [-10.787, 5.095, 19.698], [-17.061, 8.607, 19.698], [-14.97, 5.095, 19.698], [-21.244, 8.607, 19.698], [-19.153, 5.095, 19.698], [-8.696, 6.266, 21.209], [-6.605, 9.777, 21.209], [-12.879, 6.266, 21.209], [-10.787, 9.777, 21.209], [-17.061, 6.266, 21.209], [-14.97, 9.777, 21.209], [-21.244, 6.266, 21.209], [-19.153, 9.777, 21.209], [-8.696, 10.948, 23.48], [-6.605, 7.436, 23.48], [-12.879, 10.948, 23.48], [-10.787, 7.436, 23.48], [-17.061, 10.948, 23.48], [-14.97, 7.436, 23.48], [-21.244, 10.948, 23.48], [-19.153, 7.436, 23.48], [-8.696, 8.607, 24.99], [-6.605, 5.095, 24.99], [-12.879, 8.607, 24.99], [-10.787, 5.095, 24.99], [-17.061, 8.607, 24.99], [-14.97, 5.095, 24.99], [-21.244, 8.607, 24.99], [-19.153, 5.095, 24.99]]}, "work_of_adhesion_is_capped": "The calculated work to part is larger than the metal's own work of cohesion, so the work of adhesion is the latter. The work to part is the interface's, and a margin of under about 0.1 J/m² doesn't settle which would break first.", "notes_on_the_results": {"warnings": ["To fit the cell, the film's area is reduced by over 5%. The metal's surface energy is that strained film's. The comparison with measurements used unstrained ones, so it doesn't test this one.", "The work to part, the contact angle and any cap on the work of adhesion are the strained film's too. A thick film or a drop would shed the strain, and its values would need a less strained cell."]}, "run_times": ["search of a film's placings with PET-MAD (120 atoms): 67 s on 16 vCPUs (AMD EPYC).", "r²SCAN+rVV10 relaxation of a slab, 5 runs (48 to 120 atoms): 105 to 351 s each on 16 vCPUs (AMD EPYC, Intel Xeon).", "r²SCAN+rVV10 relaxation of a metal's crystal and slab, 4 runs (2 to 8 atoms): 15 to 64 s each on 16 vCPUs (AMD EPYC, Intel Xeon)."]}